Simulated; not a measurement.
{"formula": "GdOs2Si2", "space_group": "I4/mmm", "property": "magnetic ground state among collinear orders", "method": {"name": "r²SCAN", "program": "dft", "known_error": "On compounds whose moments are Gd's in our tests, it told rightly whether a magnet has a net moment or is an antiferromagnet in 74 of 88, and gave a net moment to 14 of the 68 antiferromagnets. Its competing phases and elements may have used one too. Put on one zero, their energies agreed within 0.13 meV per atom in nine of ten, but about one magnetic run in fifty ended in another state."}, "notes": ["The moments are spins alone, and a site's is that within a sphere whose radius is about 0.4 of its atom's shortest bond.", "The values with spin–orbit coupling rest on a further run, with no atom moved and the spins started along c. All the others leave it out.", "r²SCAN can choose the wrong magnetic order in a metal."], "caution": "Some of these results are doubtful; see the notes after them.", "structure": {"cell": {"a": 4.174, "c": 9.679}, "sites": [["Gd", "2a", 0, 0, 0], ["Os", "4d", 0, 0.5, 0.25], ["Si", "4e", 0, 0, 0.3694]], "relaxed_in": "r²SCAN", "starting_structure": "a calculated one from the Materials Project"}, "values": {"magnetic_order": "ferromagnetic", "kind_of_order_is_decided_in_this_method": false, "net_moment_μB_per_formula_unit": 7.2, "magnetisation_T": 1.0, "site_moments_μB": {"Gd": 7.09}, "spin_polarisation_at_fermi_level_percent": -14, "with_spin_orbit": {"sizes_of_spin_moments_μB": {"Gd": 7.07}, "net_spin_moment_μB_per_formula_unit": 7.19}, "without_it_on_the_same_k_points": {"sizes_of_spin_moments_μB": {"Gd": 7.1}, "net_spin_moment_μB_per_formula_unit": 7.28}, "list_of_orders": [{"order": "parallel spins", "energy_meV_per_magnetic_atom": 0}, {"order": "spins opposed in 1/4 of the Gd–Gd pairs at 4.17 Å and 3/4 at 5.67 Å", "energy_meV_per_magnetic_atom": 3.8}, {"order": "spins opposed in half of the Gd–Gd pairs at 4.17 Å and half at 5.67 Å", "energy_meV_per_magnetic_atom": 5.1}, {"order": "spins opposed in all of the Gd–Gd pairs at 4.17 Å and half at 5.67 Å", "energy_meV_per_magnetic_atom": 7.6}]}, "ground_state": {"method": "r²SCAN", "program": "dft", "energy_above_hull_meV_per_atom": 0}, "notes_on_the_results": {"notes": ["By their coarse meshes of k-points, the list's energies can be several meV off.", "The polarisation is averaged over about 0.1 eV, and is negative since it favours the minority spin.", "The magnetic order is undecided, since the lowest states are too close to rank with confidence. One of them has opposed spins and no net moment, and the values are for another.", "This is the lowest state found from five collinear starts. The list's distances and energies, per Gd, are from rougher runs with fewer k-points, on the structure relaxed from parallel spins. With the full k-points, and relaxed only where that promised a gain, the best other state lies 2.7 meV per Gd higher. The list leaves out further states, from +11.1 up.", "By our own fit to the orders' energies, the couplings compete. So a non-collinear order, which this search leaves out, may be lower."]}}